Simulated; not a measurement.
{"formula": "Zr3Ti3CoAs2", "space_group": "P-62m", "property": "Bader charges", "method": {"name": "r²SCAN, with Bader's analysis of the density", "program": "our DFT code", "known_error": "In our tests on over 100 crystals, our DFT code's and VASP's mean charges of an element differed by 0.01 e in the median, and by about 0.3 e at most, in perchlorates, where our DFT code's match a calculation with all the electrons."}, "notes": ["A Bader charge is not an oxidation state: in a salt it's usually smaller, and in an alloy it also counts how the atoms share the space.", "Our own script averages the atoms' charges, and gives any maximum of the density on a bond between two like atoms of a non-metal or metalloid to those atoms.", "Electrons between the atoms, as in an electride, count as an atom's unless the density has a maximum there.", "The remaining notes are on the crystal's structure and ground state.", "r²SCAN puts the magnetic metals Cr, Fe and Co too low in energy beside many of their compounds, so one that has been made can seem unstable, most of all where that element is among its competing phases."], "values": {"mean_charges_e": {"Zr": 1.14, "Ti": 0.95, "Co": -2.41, "As": -1.95}, "mean_basin_volumes_Å3": {"Zr": 16.2, "Ti": 12.5, "Co": 21.9, "As": 24.2}}, "structure": {"cell": {"a": 7.143, "c": 3.543}, "sites": [["Zr", "3f", 0.4095, 0, 0], ["Ti", "3g", 0.7624, 0, 0.5], ["Co", "1a", 0, 0, 0], ["As", "2d", "1/3", "2/3", 0.5]], "relaxed_in": "r²SCAN", "starting_structure": "a calculated one from the Open Quantum Materials Database"}, "ground_state": {"method": "r²SCAN", "program": "our DFT code", "energy_above_hull_meV_per_atom": 16, "magnetic_order": "none"}, "run_times": {"this_property": ["Our DFT code, r²SCAN single point with Bader charges (9 atoms, 686 k-points): 57 s on 4 vCPUs (AMD EPYC)."]}}